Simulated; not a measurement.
{"formula": "WS2", "space_group": "P6_3/mmc", "property": "doping limits", "method": {"name": "r²SCAN+rVV10 supercells of the charged native defects, at one k-point, corrected for their size, and set against HSE06's band edges, with the energies of some that come near setting a limit from a larger supercell of 114 atoms", "program": "VASP 6.6.1, with our DFT code for the band edges and the permittivity, and pydefect 0.10.1 for the correction", "known_error": "Where two crystals' limits differed by 0.75 eV or more, the one with the lower value had reached the higher measured carrier density in 26 of 26 p-type pairs, mostly against three oxides, and 36 of 47 n-type ones, and in wide gaps the limits can be too hopeful by 0.7 eV or more."}, "notes": ["The limits are from vacancies of W and S; interstitial W and S; the antisites S on W and W on S. Net charges are in brackets, with any spin. With its electrons paired, each is taken at its usual charges, or, if it has none, at growing charges of both signs, up to one that is too great for it, and beyond 4 only as far as its ions' full charges lead. Unpaired electrons are tried where one of those states has a level for them. A listed state needn't be the defect's stable one anywhere in the gap, and at a high charge may include carriers that the host traps beside it. The supercell has 54 atoms, and its images lie 9.5 Å apart. There, at one mean-value k-point, away from Γ, VASP relaxed 50 defect structures with PBEsol, and then, with r²SCAN+rVV10, each defect's best at each charge that it held. A relaxation stops, often at its first step in the second functional, once it is predicted to gain under 4 meV more in the first or 8 meV in the second, and that gain is counted. One that runs out of steps may have up to 50 meV left. The size correction (after Kumagai and Oba) uses a static permittivity of 5.4 to 13.3 by axis.", "A limit is the Fermi level at which the first of these native defects costs nothing, and says nothing of whether a dopant dissolves or is shallow.", "The remaining notes are on the crystal's structure and ground state.", "The gap in r²SCAN+rVV10 is typically 20 to 30% too narrow, by our tests."], "values": {"host_band_gap_eV": 1.58, "p_type_limit_above_valence_band_eV": -2.2, "n_type_limit_below_conduction_band_eV": -1.1, "growth_for_these_limits": "the best for each doping"}, "structure": {"cell": {"a": 3.17, "c": 12.492}, "sites": [["W", "2c", "1/3", "2/3", 0.25], ["S", "4f", "1/3", "2/3", 0.6249]], "relaxed_in": "r²SCAN+rVV10", "starting_structure": "a measured one from the Crystallography Open Database"}, "ground_state": {"method": "r²SCAN+rVV10", "program": "our DFT code", "energy_above_hull_meV_per_atom": 0, "magnetic_order": "none"}, "notes_on_the_results": {"notes": ["Aligned by the mean electrostatic potential, HSE06's valence-band top lies 0.23 eV below r²SCAN+rVV10's, and its conduction-band bottom 0.20 eV above r²SCAN+rVV10's, whose gap is 1.15 eV with the supercell's settings. These values leave out spin–orbit coupling, which narrows the ground state's gap by 0.05 eV. The chemical potentials are bounded by the crystal's competing phases, calculated in our DFT code with r²SCAN+rVV10 at 0 K. Any lower form of its own formula is ignored.", "With r²SCAN+rVV10, VASP also relaxed the defects that come within 0.2 eV of setting a limit in a larger supercell, of 114 atoms whose images lie 13.8 Å apart, and corrected them likewise. That changed their energies by +0.90 eV for interstitial W (4+), +0.52 eV for interstitial W (3+, spin 3/2), −0.19 eV for the S vacancy (2−) and +0.18 eV for the W vacancy (4−). The results include those changes, while the structures and the other defects' energies are the first cell's. The first cell alone gave a p-type limit of −1.98 eV and an n-type limit of −1.12 eV. In our tests, doubling the cell once more moved such defects' pinning levels by 0.03 eV on average, either way, and by 0.16 at most.", "p-type limit: −2.20 eV, counted from the valence-band top into the gap, and so inside the band. Only with the Fermi level there would interstitial W (4+) cost nothing. This is in the growth that favours p-type doping most, with chemical potentials, counted from the elements at 0 K, of −2.75 eV for W and 0.00 eV for S, in equilibrium with elemental S.", "In that growth, with the Fermi level at the valence-band top, the formation energies, in the order in which the donors would pin it, are 8.82 eV for interstitial W (4+), 7.08 eV for interstitial W (3+, spin 3/2), 3.75 eV for S on W (+, spin 1/2), 7.52 eV for interstitial W (2+), 8.79 eV for W on S (2+), 8.04 eV for interstitial W (+, spin 1/2) and 8.46 eV for W on S (+, spin 1/2). Where a defect costs more at a greater charge, by these energies it never takes that charge with the Fermi level in the gap. Interstitial W (4+) has 6 S at 2.38 to 2.43 Å.", "n-type limit: −1.10 eV, counted from the conduction-band bottom into the gap, and so inside the band. Only with the Fermi level there would the S vacancy (2−) and the W vacancy (4−) cost nothing. This is in the growth that favours n-type doping most, with chemical potentials, counted from the elements at 0 K, of −1.10 eV for W and −0.82 eV for S.", "In that growth, with the Fermi level at the conduction-band bottom, the formation energies, in the order in which the acceptors would pin it, are 2.20 eV for the S vacancy (2−), 4.40 eV for the W vacancy (4−), 4.01 eV for the W vacancy (3−, spin 1/2), 6.49 eV for W on S (4−), 4.10 eV for interstitial S (2−), 2.15 eV for the S vacancy (−, spin 1/2), 6.72 eV for W on S (3−, spin 1/2), 5.15 eV for S on W (2−), 7.04 eV for W on S (2−), 4.45 eV for interstitial S (−, spin 1/2), 5.28 eV for S on W (−, spin 1/2) and 6.51 eV for W on S (−, spin 3/2). Where a defect costs more at a greater charge, by these energies it never takes that charge with the Fermi level in the gap. Around the S vacancy (2−), its 3 nearest W (at first 2.41 Å away) move about 0.05 Å inwards.", "The S vacancy (2+), the S vacancy (+), interstitial W (5+), S on W (2+), W on S (4+) and W on S (3+) are left out, since each doesn't hold that charge here, and takes electrons from the valence band or from distant atoms. S on W (4−) and S on W (3−) are left out, since each doesn't hold that charge here, and gives electrons to the conduction band or to distant atoms. Whether a defect holds a charge was tested only in PBEsol or r²SCAN, so a state that is left out might be held with the Fermi level between r²SCAN's band edge and HSE06's. Both limits lie beyond r²SCAN's own band edges, so such a state could pin the Fermi level sooner. A hole or an electron in a wide orbital that is made of a band's own states is taken to move with that band's edge from r²SCAN to HSE06. The formation energies above include that change, which is 0.23 eV for S on W (+, spin 1/2). Far inside a band, a charge state that wasn't calculated can form first. So may one that the defect doesn't hold at the band's edge. Such a limit can therefore be too hopeful, by up to about 1 eV."]}, "run_times": {"this_property": ["Our DFT code, r²SCAN single point, 2 runs (6 atoms): 5 s (98 k-points) and 5 s (432 k-points) on 4 vCPUs (AMD EPYC).", "Our DFT code, r²SCAN single point with band energies, 4 runs (6 atoms): from 4 s (98 k-points, bands at 7 k-points) to 5 s (98 k-points, bands at 21 k-points) on 4 vCPUs (AMD EPYC), summing to 18 s.", "Our DFT code, HSE06 single point with band energies (6 atoms, 243 k-points, bands at 4 k-points): 33 s on 16 vCPUs (AMD EPYC).", "Our DFT code, r²SCAN DFPT Γ-point phonons, permittivity and Born charges with their ground state (6 atoms, 243 k-points, 243-point k-mesh for the density and further k-points of its own for the field's response): 18 s on 16 vCPUs (AMD EPYC).", "pydefect, finite-size charge corrections, 79 runs: 1 to 4 s each on 4 vCPUs, summing to 3.0 min.", "Its runs, timed or not, include those on the perfect crystal, and any on an element, but not those behind its hull of competing phases."]}}